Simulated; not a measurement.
{"formula": "Fe7Ni", "space_group": "I4/mmm", "property": "relaxed structure and formation energy", "method": {"name": "r²SCAN", "program": "dft", "known_error": "On magnetic metals in our tests, it missed measured formation enthalpies by 0.08 eV per atom and volumes by 2% on average. Its competing phases and elements may have used any of our builds. Put on one zero, their energies agreed within 0.13 meV per atom in nine of ten, but about one magnetic run in fifty ended in another state."}, "notes": ["A learned potential took the relaxation's first steps, and DFT finished it. No distortion of lower symmetry was looked for, except any that an order of spins or orbitals brings, so the crystal may be unstable against one.", "The hull is built from a list of measured and predicted phases of these elements, in the same method. Most of those were relaxed by a learned potential and then loosely by DFT, which in a few left the potential's cell as it was.", "In our tests the cohesive energies of 22 transition metals missed by 0.4 eV per atom on average, and a compound carries its elements' errors in proportion.", "The states at the Fermi level are averaged over about 0.1 eV.", "A label such as Fe1 counts that element's sites, in the structure's order.", "The formation energy is relative to ferromagnetic bcc Fe and ferromagnetic fcc Ni.", "r²SCAN puts the magnetic metals Cr, Fe and Co too low in energy beside many of their compounds, so one that has been made can seem unstable, most of all where that element is among its competing phases. In our tests, the formation energies of CoSb, Co₂P, Zr₂Co, HfCo₂, FeGe, FeSi and Cr₃Si lay about 0.1 to 0.2 eV per atom above measured ones, but those of Pt's alloys with Cr or Fe (CrPt₃, FePt, FePt₃ and Fe₃Pt) lay about as far below.", "r²SCAN can give a metal moments that are too large, or that the real one lacks, and can choose the wrong order."], "caution": "Some of these results are doubtful; see the notes after them.", "structure": {"cell": {"a": 4.025, "c": 11.479}, "sites": [["Fe", "2a", 0, 0, 0], ["Fe", "4e", 0, 0, 0.2489], ["Fe", "8g", 0, 0.5, 0.1246], ["Ni", "2b", 0, 0, 0.5]], "relaxed_in": "r²SCAN", "before_relaxation": {"source": "a calculated one from the Alexandria database", "space_group": "I4/mmm", "cell": {"a": 4.032, "c": 11.49}, "sites": [["Fe", "2a", 0, 0, 0], ["Fe", "4e", 0, 0, 0.2493], ["Fe", "8g", 0, 0.5, 0.1253], ["Ni", "2b", 0, 0, 0.5]]}}, "values": {"formation_energy_eV_per_atom": -0.046, "energy_above_hull_meV_per_atom": 1, "cohesive_energy_eV_per_atom": 4.71, "band_gap_eV": 0.0, "states_at_fermi_level_per_eV_per_atom": 0.35, "unenhanced_sommerfeld_coefficient_mJ_per_K2_per_mol_of_atoms": 0.81, "density_g_per_cm3": 8.03, "volume_Å3_per_atom": 11.62, "magnetic_order": "ferromagnetic", "kind_of_order_is_decided_in_this_method": true, "net_moment_μB_per_formula_unit": 19.81, "dimensions_of_bonding": 3, "is_polar": false, "nearest_neighbours_Å": {"Fe–Fe": 2.47, "Fe–Ni": 2.47}, "neighbours": {"Fe1": "10 Fe (8 at 2.47 and 2 at 2.86 Å) and 4 Ni at 2.85 Å", "Fe2": "13 Fe (8 at 2.47 to 2.48 and 5 at 2.85 to 2.86 Å) and 1 Ni at 2.88 Å", "Fe3": "12 Fe (6 at 2.47 to 2.48 and 6 at 2.85 to 2.88 Å) and 2 Ni at 2.47 Å", "Ni": "14 Fe (8 at 2.47, 4 at 2.85 and 2 at 2.88 Å)"}, "lowest_mixture_of_other_formulas": [{"formula": "Fe8Ni", "space_group": "I4/mmm", "share_of_atoms": 0.964, "formation_energy_eV_per_atom": -0.044, "structure_is_from": "Alexandria"}, {"formula": "FeNi", "space_group": "P4/mmm", "share_of_atoms": 0.036, "formation_energy_eV_per_atom": -0.105, "structure_is_from": "the Materials Project"}], "energy_above_that_mixture_meV_per_atom": 1}, "notes_on_the_results": {"notes": ["Another structure of this formula, one built by analogy with a form of Fe₇Co, in space group Im-3m, lies 1 meV per atom above the crystal, which counts as a tie, and has nearly the same volume."]}, "run_times": {"relaxation_and_ground_state": ["The learned potential PET-OMat, first guess at the structure, which DFT may not use (8 atoms): 11 s on 4 vCPUs (Intel Xeon).", "r²SCAN single point, 20 runs: from 6 s (8 atoms, 400 k-points, light settings) to 20 s (8 atoms, 400 k-points, spin-polarised, light settings) on 4 vCPUs (AMD EPYC), summing to 4.7 min.", "r²SCAN single point, 20 runs (spin-polarised): from 10 s (16 atoms, 200 k-points, light settings) to 24 s (16 atoms, 504 k-points) on 16 vCPUs (AMD EPYC), summing to 4.9 min.", "r²SCAN relaxation, 7 runs (spin-polarised): from 9 s (16 atoms, 196 k-points, 2 steps) to 52 s (16 atoms, 200 k-points, 9 steps) on 16 vCPUs (AMD EPYC), summing to 2.5 min.", "r²SCAN single point, 2 runs (8 atoms, 400 k-points, spin-polarised, light settings): 33 to 39 s each on 4 vCPUs (AMD EPYC).", "r²SCAN single point with band energies (8 atoms, 864 k-points, bands at 187 k-points, spin-polarised): 16 s on 16 vCPUs (AMD EPYC).", "Together these used 2.4 vCPU-hours."]}}